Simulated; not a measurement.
{"formula": "La6BO6N3", "space_group": "Cmcm", "property": "band gap under pressure", "method": {"name": "r²SCAN, from cells of slightly less and more volume with the shape and atoms relaxed, at 0 K", "program": "dft", "known_error": "In our tests of r²SCAN on nine mostly stiff crystals without moments, the gap's dE/d ln V was on average 1.0 eV from the measured one and its dE/dP 7 meV per GPa, though a soft crystal's error per GPa can be many times that."}, "notes": ["The remaining notes are on the crystal's structure and ground state.", "The gap in r²SCAN is typically 20 to 30% too narrow, by our tests."], "caution": "Some of these results are doubtful; see the notes after them.", "values": {"gap_slope_with_pressure_meV_per_GPa": 0.9, "gap_slope_with_log_volume_eV": -0.12, "least_direct_gap_slope_with_log_volume_eV": -0.09, "hydrostatic_bulk_modulus_GPa": 136}, "structure": {"cell": {"a": 3.671, "b": 25.01, "c": 10.969}, "sites": [["La", "4c", 0, 0.0479, 0.25], ["La", "4c", 0, 0.8009, 0.25], ["La", "8f", 0, 0.1872, 0.0689], ["La", "8f", 0, 0.4322, 0.0659], ["B", "4c", 0, 0.6406, 0.25], ["O", "4a", 0, 0, 0], ["O", "4c", 0, 0.4873, 0.25], ["O", "8f", 0, 0.1235, 0.6069], ["O", "8f", 0, 0.2827, 0.0916], ["N", "4c", 0, 0.6993, 0.25], ["N", "8f", 0, 0.389, 0.6341]], "relaxed_in": "r²SCAN", "starting_structure": "a measured one from the Crystallography Open Database"}, "ground_state": {"method": "r²SCAN", "program": "dft", "energy_above_hull_meV_per_atom": 0, "band_gap_eV": 1.37, "magnetic_order": "none"}, "notes_on_the_results": {"notes": ["With 2% less and more volume (steps of 0.02 in ln V), and the shape and atoms relaxed, the pressure changes by +2.84 and −2.59 GPa, which is a bulk modulus of 136 GPa. Each 1% of volume changes a by 0.36%, b by 0.26% and c by 0.38%.", "The r²SCAN gap changes by +3 meV when squeezed and by −2 meV when stretched, so dE/d ln V is −0.12 eV and dE/dP is 0.9 meV per GPa.", "The least direct gap changes by +2 meV when squeezed and by −2 meV when stretched, so its dE/d ln V is −0.09 eV and its dE/dP is 0.7 meV per GPa.", "A slope of under 1 eV in the volume is within the method's error, so even its sign is unsure."]}, "run_times": {"this_property": ["r²SCAN relaxation in a fixed cell, 6 runs (32 atoms, 80 k-points): from 39 s (4 steps) to 52 s (6 steps) on 16 vCPUs (AMD EPYC), summing to 4.4 min.", "r²SCAN single point with band energies, 3 runs (32 atoms, bands at 21 k-points): from 19 s (40 k-points) to 21 s (24 k-points) on 16 vCPUs (AMD EPYC), summing to 59 s.", "Together these used 86 vCPU-minutes."]}}